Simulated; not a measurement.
{"formula": "SrNi2TeO6", "space_group": "R3", "property": "altermagnetism and spin splitting", "method": {"name": "r²SCAN+U (U = 2.4 eV on Ni)", "program": "dft", "known_error": "Its classing of a given order agreed with a second analysis for all 137 antiferromagnets in our tests, so it is as sure as the calculated order and structure."}, "notes": ["These values belong to the calculated collinear order, which may well not be the real one, and another order would have others.", "The values leave out spin–orbit coupling.", "The remaining notes are on the crystal's structure and ground state.", "In our tests on oxides of divalent Mn or Ni, the gap in r²SCAN with a U was mostly too narrow, by up to 1.8 eV.", "r²SCAN+U can choose the wrong magnetic order, or give one to a crystal that really has none."], "values": {"is_altermagnet": false, "largest_spin_moment_within_a_sphere_μB": 1.7}, "structure": {"cell": {"a": 5.451, "c": 13.595}, "sites": [["Sr", "3a", 0, 0, 0], ["Ni", "3a", 0, 0, 0.2462], ["Ni", "3a", 0, 0, 0.5446], ["Te", "3a", 0, 0, 0.749], ["O", "9b", 0.0182, 0.6286, 0.4918], ["O", "9b", 0.1165, 0.3644, 0.3212]], "relaxed_in": "r²SCAN+U (U = 2.4 eV on Ni)", "starting_structure": "a calculated one from the Open Quantum Materials Database"}, "ground_state": {"method": "r²SCAN+U", "program": "dft", "energy_above_hull_meV_per_atom": 107, "magnetic_order": "antiferromagnetic"}, "notes_on_the_results": {"notes": ["In the calculated order, spins are opposed in 1/3 of the Ni1–Ni2 pairs at 3.18 Å and in all at 4.06 Å. An element's sites are numbered as they come in the structure. The real crystal's pattern can be another.", "It isn't an altermagnet, since a translation takes one spin's atoms to the other's, which makes the two spins' bands the same at every k-point. None of the orders that were searched is one.", "The remaining notes are on the crystal's structure and ground state.", "The crystal lies 107 meV per atom above another structure of this formula, one from our own calculations in space group C2/m."]}}